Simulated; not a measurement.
{"formula": "BaPa2S6", "space_group": "P-31m", "property": "band gap", "method": {"name": "HSE06, without phonons or spin–orbit coupling, but for the values that name the coupling", "program": "dft", "known_error": "In our three tests on gaps that end in an empty f level, HSE06 without spin–orbit coupling lay 0 to 1.1 eV above the measured optical gap."}, "notes": ["The change that spin–orbit coupling makes to the gap is from HSE06 made self-consistent with it.", "The remaining notes are on the crystal's structure and ground state.", "Few compounds of Pa have been made, so a missing competing phase is likelier than usual."], "caution": "The crystal's structure or ground state is in some doubt; see the notes after the results.", "structure": {"cell": {"a": 7.009, "c": 6.358}, "sites": [["Ba", "1a", 0, 0, 0], ["Pa", "2d", "1/3", "2/3", 0.5], ["S", "6k", 0.38, 0, 0.2692]], "relaxed_in": "r²SCAN+rVV10", "starting_structure": "a calculated one from the Open Quantum Materials Database"}, "values": {"band_gap_eV": 2.9, "gap_type": "direct", "valence_top_at": "Γ", "conduction_bottom_at": "Γ", "least_direct_gap_eV": 2.9, "band_gap_with_spin_orbit_eV": 2.76, "gap_type_with_spin_orbit": "indirect", "least_direct_gap_with_spin_orbit_eV": 2.82}, "ground_state": {"method": "r²SCAN+rVV10", "program": "dft", "energy_above_hull_meV_per_atom": 18, "band_gap_eV": 2.04, "band_gap_with_spin_orbit_eV": 1.89, "magnetic_order": "none"}, "notes_on_the_results": {"notes": ["The remaining notes are on the crystal's structure and ground state.", "Another structure of this formula, one built by analogy with a form of Pa₂SnS₆, in space group C2/c, lies 15 meV per atom below the crystal."]}, "run_times": {"this_property": ["HSE06 single point with band energies, 2 runs (9 atoms): 30 s (3×3×3 k-mesh, bands at 1 k-point) and 49 s (4×4×4 k-mesh, bands at 3 k-points) on 16 vCPUs.", "HSE06+SOC single point with band energies (9 atoms, 3×3×3 k-mesh, bands at 1 k-point): 92 s on 16 vCPUs (AMD EPYC).", "Together these used 46 vCPU-minutes."]}}